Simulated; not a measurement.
{"formula": "La2Ru2Zn2C", "space_group": "C2/m", "property": "Mössbauer parameters", "of": {"nucleus": "99Ru"}, "method": {"name": "r²SCAN", "program": "dft", "known_error": "In our tests its isomer shifts missed 11 measured ones by 0.06 mm/s on average, of a range of 1.9."}, "notes": ["The parameters are for atoms at rest. Velocities are for the γ ray of 89.4 keV. The coupling is eQVzz, for the excited level's tabulated quadrupole moment Q of +231 mb (Stone, IAEA, INDC(NDS)-0833, 2021).", "The isomer shift is against Ru metal, from the density at the nucleus by a straight line that is fitted to the measured shifts of 11 sites. Four of those are complex ions, which we calculated in salts of our own choice. We haven't compared this nucleus's calculated couplings with measured ones.", "Where the asymmetry is near 1, the signs and Vzz's axis say little."], "values": {"sites": {"Ru": {"isomer_shift_mm_per_s": -0.08, "quadrupole_coupling_mm_per_s": 0.26, "Vzz_1e21_V_per_m2": 3.3, "asymmetry": 0.88, "Vzz_axis": "towards a neighbouring C"}}}, "structure": {"cell": {"a": 10.872, "b": 4.121, "c": 7.531, "beta": 127.16}, "sites": [["La", "4i", 0.4338, 0, 0.7096], ["Ru", "4i", 0.196, 0, 0.0675], ["Zn", "4i", 0.1427, 0, 0.6853], ["C", "2a", 0, 0, 0]], "relaxed_in": "r²SCAN", "starting_structure": "a calculated one from the Alexandria database"}, "ground_state": {"method": "r²SCAN", "program": "dft", "energy_above_hull_meV_per_atom": 29, "magnetic_order": "none"}, "notes_on_the_results": {"notes": ["By Löwdin's projections, Ru's d orbitals hold 7.41 electrons, and dxy + dx²−y² − (dxz + dyz)/2 − dz² is +0.41, with z along the axis of Vzz. These counts move charge from anions to cations, so they compare only between sites with like neighbours, and to about 0.03 electron. A positive imbalance makes Vzz more positive, but uneven p orbitals, which aren't counted, often outweigh it."]}, "run_times": {"this_property": ["r²SCAN single point with electric field gradients, 2 runs (7 atoms): 18 s (1,512 k-points) and 29 s (3,200 k-points) on 16 vCPUs (AMD EPYC).", "r²SCAN single point (7 atoms, 672 k-points): 12 s on 16 vCPUs (AMD EPYC).", "Together these used 16 vCPU-minutes."]}}